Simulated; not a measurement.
{"formula": "C14H12AgN3O5", "space_group": "P-1", "property": "electric field gradients and quadrupole couplings", "method": {"name": "r²SCAN+rVV10", "program": "dft", "known_error": "In our tests on 74 crystals, 83 quadrupole couplings of various elements lay typically 10% from the measured ones, and within 25% four times in five, though small ones can be far off."}, "notes": ["The gradients are for atoms at rest. Vzz is the tensor's principal value of largest size. A coupling is the size of eQVzz/h, for the isotope's tabulated quadrupole moment Q (Stone, IAEA, INDC(NDS)-0833, 2021). A site's number counts its element's sites in the structure's order.", "Our tests had no ²H, and no ¹⁴N in a molecule. Where water or a CH₃, NH₃ or NH₄ group turns, a measured coupling is an average, and can be far smaller.", "The remaining notes are on the crystal's structure and ground state.", "r²SCAN+rVV10 puts Cu's and Ag's filled d levels too high, so such a compound's gap is typically 0.6 to 1.1 eV too narrow, and can close."], "caution": "Some of these results are doubtful; see the notes after them.", "values": {"sites": {"Ag": {"Vzz_1e21_V_per_m2": 17.7, "asymmetry": 0.65}, "C1": {"Vzz_1e21_V_per_m2": 4.87, "asymmetry": 0.07}, "C2": {"Vzz_1e21_V_per_m2": -2.67, "asymmetry": 0.31}, "C3": {"Vzz_1e21_V_per_m2": 2.19, "asymmetry": 0.54}, "C4": {"Vzz_1e21_V_per_m2": 4.02, "asymmetry": 0.12}, "C5": {"Vzz_1e21_V_per_m2": -2.17, "asymmetry": 0.95}, "C6": {"Vzz_1e21_V_per_m2": 2.5, "asymmetry": 0.14}, "C7": {"Vzz_1e21_V_per_m2": -2.18, "asymmetry": 0.9}, "C8": {"Vzz_1e21_V_per_m2": 4.92, "asymmetry": 0.05}, "C9": {"Vzz_1e21_V_per_m2": 2.75, "asymmetry": 0.38}, "C10": {"Vzz_1e21_V_per_m2": -2.7, "asymmetry": 0.33}, "C11": {"Vzz_1e21_V_per_m2": 2.47, "asymmetry": 0.13}, "C12": {"Vzz_1e21_V_per_m2": 2.88, "asymmetry": 0.36}, "C13": {"Vzz_1e21_V_per_m2": 2.36, "asymmetry": 0.61}, "C14": {"Vzz_1e21_V_per_m2": 3.85, "asymmetry": 0.12}, "O1": {"Vzz_1e21_V_per_m2": 16.6, "asymmetry": 0.62, "isotope": "17O", "quadrupole_coupling_size_MHz": 10.3, "highest_NQR_line_MHz": 2.89}, "O2": {"Vzz_1e21_V_per_m2": 21.9, "asymmetry": 0.53, "isotope": "17O", "quadrupole_coupling_size_MHz": 13.6, "highest_NQR_line_MHz": 3.88}, "O3": {"Vzz_1e21_V_per_m2": 21.4, "asymmetry": 0.94, "isotope": "17O", "quadrupole_coupling_size_MHz": 13.3, "highest_NQR_line_MHz": 3.55}, "O4": {"Vzz_1e21_V_per_m2": 16.7, "asymmetry": 0.61, "isotope": "17O", "quadrupole_coupling_size_MHz": 10.4, "highest_NQR_line_MHz": 2.92}, "O5": {"Vzz_1e21_V_per_m2": 21.0, "asymmetry": 0.96, "isotope": "17O", "quadrupole_coupling_size_MHz": 13.0, "highest_NQR_line_MHz": 3.46}, "N1": {"Vzz_1e21_V_per_m2": -6.43, "asymmetry": 0.29, "Vzz_axis": "at 60° to its shortest bond (to C)", "isotope": "14N", "quadrupole_coupling_size_MHz": 3.18, "highest_NQR_line_MHz": 2.61}, "N2": {"Vzz_1e21_V_per_m2": -6.17, "asymmetry": 0.34, "Vzz_axis": "at 59° to its shortest bond (to C)", "isotope": "14N", "quadrupole_coupling_size_MHz": 3.05, "highest_NQR_line_MHz": 2.54}, "N3": {"Vzz_1e21_V_per_m2": 0.65, "asymmetry": 0.5, "Vzz_axis": "towards a neighbouring O", "isotope": "14N", "quadrupole_coupling_size_MHz": 0.321, "highest_NQR_line_MHz": 0.281}, "H1": {"Vzz_1e21_V_per_m2": 2.7, "asymmetry": 0.09, "isotope": "2H", "quadrupole_coupling_size_MHz": 0.187, "highest_NQR_line_MHz": 0.144}, "H2": {"Vzz_1e21_V_per_m2": 2.72, "asymmetry": 0.1, "isotope": "2H", "quadrupole_coupling_size_MHz": 0.188, "highest_NQR_line_MHz": 0.146}, "H3": {"Vzz_1e21_V_per_m2": 2.91, "asymmetry": 0.06, "isotope": "2H", "quadrupole_coupling_size_MHz": 0.201, "highest_NQR_line_MHz": 0.154}, "H4": {"Vzz_1e21_V_per_m2": 2.7, "asymmetry": 0.1, "isotope": "2H", "quadrupole_coupling_size_MHz": 0.187, "highest_NQR_line_MHz": 0.145}, "H5": {"Vzz_1e21_V_per_m2": 2.72, "asymmetry": 0.04, "isotope": "2H", "quadrupole_coupling_size_MHz": 0.188, "highest_NQR_line_MHz": 0.143}, "H6": {"Vzz_1e21_V_per_m2": 2.66, "asymmetry": 0.09, "isotope": "2H", "quadrupole_coupling_size_MHz": 0.184, "highest_NQR_line_MHz": 0.142}, "H7": {"Vzz_1e21_V_per_m2": 2.79, "asymmetry": 0.11, "isotope": "2H", "quadrupole_coupling_size_MHz": 0.193, "highest_NQR_line_MHz": 0.15}, "H8": {"Vzz_1e21_V_per_m2": 2.85, "asymmetry": 0.08, "isotope": "2H", "quadrupole_coupling_size_MHz": 0.197, "highest_NQR_line_MHz": 0.151}, "H9": {"Vzz_1e21_V_per_m2": 2.87, "asymmetry": 0.07, "isotope": "2H", "quadrupole_coupling_size_MHz": 0.199, "highest_NQR_line_MHz": 0.153}, "H10": {"Vzz_1e21_V_per_m2": 2.72, "asymmetry": 0.08, "isotope": "2H", "quadrupole_coupling_size_MHz": 0.188, "highest_NQR_line_MHz": 0.144}, "H11": {"Vzz_1e21_V_per_m2": 2.79, "asymmetry": 0.04, "isotope": "2H", "quadrupole_coupling_size_MHz": 0.193, "highest_NQR_line_MHz": 0.147}, "H12": {"Vzz_1e21_V_per_m2": 2.66, "asymmetry": 0.08, "isotope": "2H", "quadrupole_coupling_size_MHz": 0.184, "highest_NQR_line_MHz": 0.142}}}, "structure": {"cell": {"a": 6.566, "b": 10.096, "c": 10.567, "alpha": 104.3, "beta": 92.48, "gamma": 94.09}, "sites": [["Ag", "2i", 0.2062, 0.3174, 0.1404], ["C", "2i", 0.1177, 0.675, 0.5061], ["C", "2i", 0.1793, 0.6409, 0.282], ["C", "2i", 0.1974, 0.7839, 0.2954], ["C", "2i", 0.2312, 0.8304, 0.1862], ["C", "2i", 0.2386, 0.5963, 0.0629], ["C", "2i", 0.2534, 0.7373, 0.0654], ["C", "2i", 0.2655, 0.4972, 0.9423], ["C", "2i", 0.252, 0.0336, 0.7224], ["C", "2i", 0.2936, 0.7808, 0.9502], ["C", "2i", 0.2724, 0.2709, 0.8303], ["C", "2i", 0.3078, 0.544, 0.83], ["C", "2i", 0.3221, 0.6871, 0.8364], ["C", "2i", 0.3163, 0.3071, 0.7129], ["C", "2i", 0.3347, 0.4436, 0.7143], ["O", "2i", 0.1408, 0.5838, 0.3811], ["O", "2i", 0.1764, 0.1578, 0.2482], ["O", "2i", 0.2824, 0.0999, 0.4226], ["O", "2i", 0.2504, 0.1409, 0.8402], ["O", "2i", 0.3785, 0.3019, 0.3971], ["N", "2i", 0.1994, 0.5511, 0.1699], ["N", "2i", 0.2495, 0.3628, 0.9409], ["N", "2i", 0.2818, 0.1877, 0.3581], ["H", "2i", -0.0004, 0.7438, 0.4985], ["H", "2i", 0.071, 0.6103, 0.5699], ["H", "2i", 0.1858, 0.8565, 0.3883], ["H", "2i", 0.1334, 0.0437, 0.6505], ["H", "2i", 0.2391, 0.9396, 0.1928], ["H", "2i", 0.2637, 0.7335, 0.5433], ["H", "2i", 0.216, 0.9391, 0.7515], ["H", "2i", 0.3041, 0.89, 0.9561], ["H", "2i", 0.3565, 0.7185, 0.7483], ["H", "2i", 0.3367, 0.2299, 0.6241], ["H", "2i", 0.3719, 0.4743, 0.626], ["H", "2i", 0.4015, 0.034, 0.6808]], "relaxed_in": "r²SCAN+rVV10", "starting_structure": "a measured one from the Crystallography Open Database"}, "ground_state": {"method": "r²SCAN+rVV10", "program": "dft", "energy_above_hull_meV_per_atom": 353, "magnetic_order": "none"}, "notes_on_the_results": {"notes": ["By Löwdin's projections, N1's p orbital along the axis of Vzz holds 1.57 electrons, and the two across it 1.21 each on average; N2's p orbital along the axis of Vzz holds 1.56 electrons, and the two across it 1.21 each on average; N3's p orbital along the axis of Vzz holds 0.98 electrons, and the two across it 1.07 each on average. These counts move charge from anions to cations, so they compare only between sites with like neighbours, and to about 0.03 electron. In our tests such counts followed large changes of a gradient, but not always those of about 10%.", "Where the asymmetry is near 1, Vzz's sign and axis say little.", "The remaining notes are on the crystal's structure and ground state.", "Its volume ends 7% smaller than in the measured structure from which it began. The calculation leaves out thermal and zero-point expansion."]}, "run_times": {"this_property": ["r²SCAN+rVV10 single point with electric field gradients (70 atoms, 60 k-points): 37 s on 16 vCPUs (Intel Xeon).", "r²SCAN+rVV10 single point (70 atoms, 60 k-points): 29 s on 16 vCPUs (AMD EPYC).", "Together these used 18 vCPU-minutes."]}}